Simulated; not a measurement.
{"property": "core-level binding energies and their shifts (XPS)", "surface": "hydroxylated wurtzite ZnO(0001), with 5.6 bridging OH per nm²", "species": "HBr (hydrogen bromide), after a reaction on the surface. It is split into Br (bonded to the surface's Zn) and H (bonded to the surface's O). Within the adsorbate 1 Br–H bond opened. Within the slab 5 Zn–O bonds opened and 2 Zn–O bonds formed.", "structure_from": "r²SCAN+rVV10 in our DFT code relaxed it, after a search with a learned potential. That search was for the whole adsorbate and met this product on the way, so other products may lie lower, and the barrier to it wasn't calculated. In that functional it lies at -2.63 eV from the clean slab and the free adsorbate.", "series": ["Core levels of the products of the adsorption of the hydrides of Ge, As, Se and Br on hydroxylated wurtzite ZnO(0001), with 5.6 bridging OH per nm², changing the element", "Core levels of the products of the adsorption of the hydrogen halides on hydroxylated wurtzite ZnO(0001), with 5.6 bridging OH per nm², changing the halogen", "Core levels of the products of the adsorption of HBr on hydroxylated (0001) faces of semiconductors, changing the compound", "Core levels of the products of the adsorption of HBr on hydroxylated crystalline oxides, changing the oxide"], "slab": "The slab was cut from the bulk crystal, with 4 bilayers, of which the lowest 2 are held. It has one OH for every two top Zn, at places that were sought with the learned potential PET-MAD and ranked in r²SCAN+rVV10. Its back has H on half of the O, which fills its bands. Here its cell has 13 H, 54 O, 48 Zn and Br in all, on 1.08 nm², which makes 0.92 of the added species per nm². The slab is undoped, so the field of the crystal's spontaneous polarisation isn't screened by carriers.", "definition": "A binding energy is the energy that takes one electron out of that atom's core shell, with the other electrons relaxed and the nuclei held, as in the main line of an X-ray photoelectron spectrum (XPS). It counts from the clean face's vacuum level, with the substrate's own lines held where they are on the clean face, as spectra are aligned in practice. A measured spectrum counts from the sample's Fermi level, and so lies several eV lower, so it's the distances between the lines here, the substrate's included, that compare with one. A shift is this line less the other, so that a positive one is a higher binding energy. Its initial-state part is the change in the depth of the shell's Kohn–Sham level without a hole, and its final-state part is the rest, which is negative where the hole is better screened. Satellites, multiplets and vibrations are left out.", "method": "Plane-wave PAW DFT in VASP 6.6.1, in r²SCAN, HSE06 and PBEsol, all on that one structure, with a cutoff of 450 eV, real-space projectors, Gaussian smearing of 0.05 eV, the Γ point, and the Coulomb kernel cut off across the vacuum. The PAW files are H, O, Zn and Br_GW. Each energy is the difference of two self-consistent total energies, with and without the hole (ΔSCF). The hole is spherical and has no spin, and the rest of the core is frozen. The runs have no spin. The electron leaves the slab. Our own classical correction turns the thin slab, with a hole in every cell, into a thick solid with one hole. It treats the hole as a charge in a layered dielectric (after Komsa and Pasquarello, Phys. Rev. Lett. 110, 095505, 2013), whose permittivity is the slab's own answer to a field in r²SCAN. With a hole the bands' fillings are held, with few or no empty bands, so VASP's warnings of too few bands and of their order are expected. The energy is minimised until a step gains under 3 meV, or for at most 16 steps (twice, if those still gain over 30), in PBEsol from the ground state's orbitals, and then in each other functional from the last one's. That aims at the state which grows out of the ground state, though where the hole pulls an empty level down, electrons can drift into it. Charges are Bader's, from critic2, and count the hole's own. They're only a rough guide to a shift, since a hole makes its atom's basin swell, and the border between two atoms of one element moves easily. So a species' gain of Bader electrons overstates what the hole draws from the slab, most of all where its atom is bonded to the surface. A bond here is a distance within about 0.4 Å of the sum of two covalent radii.", "scale": "The calculation gives only differences, so each functional is made to match one measured line of each element, which no shift depends on: Br 3d5/2 at 77.36 eV in HBr gas (as given by Beach, 1985); Zn 2p3/2 at 1021.8 eV from the Fermi level in zinc (as given by the X-Ray Data Booklet), with HSE06 made to match r²SCAN on ZnMe2 gas instead; O 1s at 539.9 eV in H2O gas (as given by Ozaki et al., 2016). ", "known_errors": "Our lab check was on OH, water and small molecules on oxides, half of them on TiO₂. r²SCAN missed 14 measured shifts between two lines of one element in one sample by 0.30 eV on average, or 11% of their mean size (HSE06 by 0.31 eV and PBEsol by 0.29 eV), and by 1.1 at most, and had the right sign in 14 of the 14 of 0.2 eV or more. It missed 4 distances between lines of unlike elements by 0.34 eV on average, or 0.16% (HSE06 by 0.26 eV and PBEsol by 0.53 eV), and by 0.5 at most. That met our own marks. It had no case like this one, with such a species on this sort of substrate, so these values' errors may be larger. The scale of Zn is set in a metallic crystal, and carries over to other materials less well. On such scales r²SCAN's binding energies of gases were off from measurements by -0.1 to +0.1 eV for Sn, -1.2 to -0.3 eV for Ti, -1.1 to -0.3 eV for Cr, +0.3 to +0.4 eV for Fe and +0.2 to +0.9 eV for Co (at most 0.3%), and no other element was tested. A distance between such a line and another element's has that error too, and shifts between like compounds should be surer. On the molecules by which we chose the PAW files, r²SCAN's shifts differed on average from those of all-electron PySCF, whose whole core relaxes, by 0.08 eV for Br (3%; 4 molecules; 0.01 eV in the final-state part alone), 0.14 eV for Zn (6%; 3 molecules; 0.29 eV in the final-state part alone) and 0.03 eV for O (2%; 8 molecules; 0.05 eV in the final-state part alone). In tests on a few insulators and semiconductors, a line moved by 0.03 eV on average and 0.16 at most with the holes twice as far apart, at the same coverage (21 holes, in PBEsol); by 0.03 eV on average and 0.10 at most with a thicker slab (9 holes, in PBEsol); by 0.01 eV on average and 0.08 at most with a finer k-mesh (15 holes, in PBEsol); by 0.03 eV on average and 0.13 at most with a cutoff of 600 eV and exact projectors (9 holes, in r²SCAN). Between our thin slabs of one compound, the distance of the substrate's own lines from each other varies by up to about 0.4 eV (0.7 in SrTiO₃). No shift of a surface species from a free molecule was checked against measurements, and such a one also has the error of the face's vacuum level. The lines are for this coverage, and include the field of the species in the other cells. In three PBEsol tests outside metals, a quarter of the coverage moved a line by 0.14 to 0.37 eV, or 14 to 27% of the species' change to the vacuum level. A line also depends on its structure: bonds 0.02 Å shorter moved one molecule's Hf 4f by 0.22 eV.", "not_calculated": "The lines of 2 further sorts of atom in or beside the species.", "substrate": {"about": "Its own lines are of a hole on one atom near the clean slab's middle, which is only 5 Å under its outermost atoms, moved by their initial-state shifts to the mean of that element's atoms there.", "doubt": "This polar slab has a field of its own, which tilted the inner levels by about 0.14 eV a bilayer in a PBEsol test of one ending. That lowers the top's lines against the substrate's own by roughly 0.2 eV, which isn't taken out, and can be most of a shift.", "binding_energy_eV": {"Zn 2p3/2": {"r²SCAN": 1024.07, "HSE06": 1024.06, "PBEsol": 1024.09}, "O 1s": {"r²SCAN": 533.28, "HSE06": 533.11, "PBEsol": 533.52}}, "standard_deviation_of_those_atoms'_levels_in_r²SCAN_eV": {"Zn": 0.13, "O": 0.07}, "electronic_permittivity_in_the_slab's_middle_in_r²SCAN": 4.5, "change_of_the_vacuum_level_from_the_clean_face's_in_r²SCAN_eV": 0.82}, "lines": [{"line": "Br 3d5/2", "atom": "Br1", "which_is": "Br, bonded to 2 Zn of the surface", "atoms_like_it_with_itself": 1, "bond_lengths_ang": {"surface Zn": [2.63, 2.71]}, "hydrogen_bonds": ["accepted from O, 2.47 Å from the H"], "height_over_the_clean_face's_outermost_heavy_atom_ang": 0.8, "binding_energy_eV": {"r²SCAN": 72.31, "HSE06": 72.3, "PBEsol": 72.35}, "shifts": [{"from": "free HBr's Br bonded to H", "eV": {"r²SCAN": -5.05, "HSE06": -5.06, "PBEsol": -5.01}, "initial-state_part_in_r²SCAN_eV": -2.44, "final-state_part_in_r²SCAN_eV": -2.61}], "in_r²SCAN": {"bader_charge_without_and_with_the_hole_e": [-0.66, 0.05], "species'_gain_of_bader_electrons_with_the_hole": 0.29, "correction_for_the_hole's_images_already_included_eV": 3.02}}, {"line": "Zn 2p3/2", "atom": "Zn2", "which_is": "surface Zn bonded to 3 O, and to Br of the species", "atoms_like_it_with_itself": 2, "bond_lengths_ang": {"O": [1.92, 1.93, 1.95], "species Br": [2.63]}, "height_over_the_clean_face's_outermost_heavy_atom_ang": -1.4, "binding_energy_eV": {"r²SCAN": 1024.57, "HSE06": 1024.62, "PBEsol": 1024.52}, "shifts": [{"from": "the substrate's own line", "eV": {"r²SCAN": 0.5, "HSE06": 0.56, "PBEsol": 0.43}, "initial-state_part_in_r²SCAN_eV": 0.48, "final-state_part_in_r²SCAN_eV": 0.02}], "in_r²SCAN": {"bader_charge_without_and_with_the_hole_e": [1.22, 1.77], "range_of_the_like_atoms'_initial-state_shifts_from_this_one_eV": [0.0, 0.17], "correction_for_the_hole's_images_already_included_eV": 2.81}}, {"line": "O 1s", "atom": "O3", "which_is": "surface O bonded to 2 H and Zn", "atoms_like_it_with_itself": 1, "bond_lengths_ang": {"H": [0.97, 1.01], "Zn": [2.07]}, "hydrogen_bonds": ["donated to O, 1.61 Å from the H", "donated to Br, 2.47 Å from the H"], "height_over_the_clean_face's_outermost_heavy_atom_ang": 0.6, "binding_energy_eV": {"r²SCAN": 536.3, "HSE06": 536.29, "PBEsol": 536.2}, "shifts": [{"from": "the substrate's own line", "eV": {"r²SCAN": 3.02, "HSE06": 3.18, "PBEsol": 2.67}, "initial-state_part_in_r²SCAN_eV": 1.27, "final-state_part_in_r²SCAN_eV": 1.75}], "in_r²SCAN": {"bader_charge_without_and_with_the_hole_e": [-1.33, -0.85], "correction_for_the_hole's_images_already_included_eV": 3.0}}, {"line": "O 1s", "atom": "O4", "which_is": "surface O bonded to H and 2 Zn", "atoms_like_it_with_itself": 1, "bond_lengths_ang": {"H": [0.96], "Zn": [2.04, 2.23]}, "hydrogen_bonds": ["accepted from O, 1.61 Å from the H"], "height_over_the_clean_face's_outermost_heavy_atom_ang": 0.3, "binding_energy_eV": {"r²SCAN": 534.74, "HSE06": 534.67, "PBEsol": 534.8}, "shifts": [{"from": "the substrate's own line", "eV": {"r²SCAN": 1.46, "HSE06": 1.56, "PBEsol": 1.27}, "initial-state_part_in_r²SCAN_eV": 0.32, "final-state_part_in_r²SCAN_eV": 1.14}], "in_r²SCAN": {"bader_charge_without_and_with_the_hole_e": [-1.3, -0.81], "correction_for_the_hole's_images_already_included_eV": 2.97}}, {"line": "Zn 2p3/2", "atom": "Zn5", "which_is": "surface Zn bonded to 4 O", "atoms_like_it_with_itself": 2, "bond_lengths_ang": {"O": [1.94, 1.96, 1.99, 2.09]}, "height_over_the_clean_face's_outermost_heavy_atom_ang": -1.3, "binding_energy_eV": {"r²SCAN": 1024.56, "HSE06": 1024.62, "PBEsol": 1024.51}, "shifts": [{"from": "the substrate's own line", "eV": {"r²SCAN": 0.49, "HSE06": 0.56, "PBEsol": 0.42}, "initial-state_part_in_r²SCAN_eV": 0.29, "final-state_part_in_r²SCAN_eV": 0.2}], "in_r²SCAN": {"bader_charge_without_and_with_the_hole_e": [1.28, 1.85], "range_of_the_like_atoms'_initial-state_shifts_from_this_one_eV": [0.0, 0.08], "correction_for_the_hole's_images_already_included_eV": 2.78}}], "agreement_of_the_functionals": {"shifts_whose_sign_they_agree_on": 5, "shifts_whose_sign_they_disagree_on": 0, "their_mean_span": "0.22 eV, or 10% of the shifts' mean size"}, "clean_face's_top_atoms'_binding_energies_in_r²SCAN_eV": ["O bonded to H and 3 Zn, 0.0 Å deep: 534.63", "Zn bonded to 5 O, 1.1 Å deep: 1024.53", "Zn bonded to 4 O, 1.4 Å deep: 1024.38", "O bonded to 4 Zn, 1.7 Å deep: 533.29", "O bonded to 4 Zn, 2.1 Å deep: 533.06"], "structure": {"about": "In Å, with z along the outward normal. The atoms with lines are numbered, and the rest of the species and the slab's nearest atoms follow.", "cell_ang": [[11.174, 0.0, 0.0], [-5.587, 9.677, 0.0], [0.0, 0.0, 22.0]], "atoms": ["Br1 0.00 0.00 0.00", "Zn2 -1.39 0.43 -2.19", "O3 -1.40 -3.05 -0.19", "O4 0.04 -5.18 -0.50", "Zn5 -4.34 1.94 -2.10", "H 0.40 -5.70 0.22", "H -0.93 -2.28 0.17", "H -0.79 -3.85 -0.13", "O -0.49 2.03 -2.75", "O -3.27 0.39 -2.65", "O -6.12 2.22 -2.82", "O -0.59 -1.24 -2.82", "O -3.31 3.60 -2.50", "Zn 1.16 -4.49 -2.06", "Zn -1.63 -2.78 -2.23", "O -5.19 0.58 -0.77", "Zn -1.48 -5.96 -1.94", "O -0.64 -4.34 -2.82", "Zn 1.24 -1.06 -2.17", "H -5.14 0.61 0.19", "Zn -7.09 0.71 -1.95", "Zn -4.54 -1.09 -1.90", "Zn -3.36 0.46 -4.62", "Zn -0.60 -1.15 -4.78", "Zn -0.56 2.10 -4.70", "O -4.27 2.09 -5.25", "O -1.52 0.49 -5.34", "Zn -3.35 3.68 -4.55", "Zn -6.19 2.14 -4.74"]}, "run_times": ["the ground state of a slab in VASP, in PBEsol and then r²SCAN and then HSE06, with its answer to a field (116 atoms): 1,681 s on 16 vCPUs (AMD EPYC).", "a core hole of a slab in VASP, in PBEsol and then r²SCAN and then HSE06, 5 runs (116 atoms): 1,190 to 1,628 s each on 16 vCPUs (AMD EPYC, Intel Xeon)."]}